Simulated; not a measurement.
{"formula": "La2US5", "space_group": "Pnma", "property": "electric field gradients and quadrupole couplings", "method": {"name": "r²SCAN", "program": "dft", "known_error": "In our tests on 74 crystals, none a known magnet or with a U, 83 quadrupole couplings lay typically 10% from the measured ones, but small ones can be far off, and in four salts with nearly degenerate d orbitals Fe's Mössbauer splittings were mostly 1.6 to 3 times too large."}, "notes": ["The gradients are for atoms at rest. Vzz is the tensor's principal value of largest size. A coupling is the size of eQVzz/h, for the isotope's tabulated quadrupole moment Q (Stone, IAEA, INDC(NDS)-0833, 2021). A site's number counts its element's sites in the structure's order.", "Spin–orbit coupling is left out, which can move the gradients at and beside U. In our tests it moved some heavy elements' by next to nothing, and Bi's in Bi₂Se₃ by over half.", "The gradients are those of the magnetic state, whose order, uneven filling of the orbitals or slight distortion can give a site a gradient or an asymmetry that the structure's symmetry forbids. Where it makes a site's atoms differ, the largest is given. An NQR line leaves out the hyperfine field of that order, which would split it.", "The remaining notes are on the crystal's structure and ground state.", "A partly filled 5f shell has several states in r²SCAN, and a calculation can end in one that is up to 0.1 eV per atom above the lowest, with another gap and another ranking of the magnetic orders.", "The ground state's moments on uranium are the spins alone, without the orbital moments that spin–orbit coupling brings. The real moments on uranium, and their order, may be quite different, or they may vanish.", "r²SCAN puts the filled 5f levels of uranium too high and the empty ones too low, so the real gap may be much wider than r²SCAN's.", "The ground state's band edges weren't searched for again with spin–orbit coupling, so its gap with that may be too wide. The ground state's two gaps alone don't show whether spin–orbit coupling has inverted the bands.", "With spin–orbit coupling a gap in r²SCAN is usually too narrow, unless the bands are inverted, so it needn't be nearer the real one than the gap without.", "r²SCAN can choose the wrong magnetic order, or give one to a crystal that really has none."], "caution": "The crystal's structure or ground state is in some doubt; see the notes after the results.", "values": {"sites": {"La": {"Vzz_1e21_V_per_m2": 7.44, "asymmetry": 0.28, "Vzz_axis": "at 53° to its shortest bond (to S)", "isotope": "139La", "quadrupole_coupling_size_MHz": 37.1, "highest_NQR_line_MHz": 7.88}, "U": {"Vzz_1e21_V_per_m2": null}, "S1": {"Vzz_1e21_V_per_m2": -1.55, "asymmetry": 0.32, "isotope": "33S", "quadrupole_coupling_size_MHz": 2.6, "highest_NQR_line_MHz": 1.32}, "S2": {"Vzz_1e21_V_per_m2": -2.14, "asymmetry": 0.21, "isotope": "33S", "quadrupole_coupling_size_MHz": 3.6, "highest_NQR_line_MHz": 1.81}, "S3": {"Vzz_1e21_V_per_m2": 2.12, "asymmetry": 0.17, "isotope": "33S", "quadrupole_coupling_size_MHz": 3.55, "highest_NQR_line_MHz": 1.78}, "S4": {"Vzz_1e21_V_per_m2": -2.36, "asymmetry": 0.54, "isotope": "33S", "quadrupole_coupling_size_MHz": 3.95, "highest_NQR_line_MHz": 2.07}}}, "structure": {"cell": {"a": 11.993, "b": 8.299, "c": 7.601}, "sites": [["La", "8d", 0.1753, 0.0015, 0.0288], ["U", "4c", 0.0094, 0.25, 0.5688], ["S", "4c", 0.0015, 0.25, 0.9533], ["S", "4c", 0.1876, 0.25, 0.3367], ["S", "4c", 0.2872, 0.25, 0.8099], ["S", "8d", 0.092, 0.5385, 0.6635]], "relaxed_in": "r²SCAN", "starting_structure": "a calculated one from the Materials Project"}, "ground_state": {"method": "r²SCAN", "program": "dft", "energy_above_hull_meV_per_atom": 0, "magnetic_order": "ferromagnetic", "kind_of_order_is_decided_in_this_method": false}, "notes_on_the_results": {"notes": ["In 10²¹ V/m², Vzz comes out as +10.4 (asymmetry 0.54) at U. That isn't given as a value, since the f shell may be partly filled, and this calculation can't be relied on for which of its orbitals are filled.", "The remaining notes are on the crystal's structure and ground state.", "The magnetic order is undecided, since the lowest states are too close to rank with confidence.", "The gap depends on the order: in r²SCAN and on the same k-points, another state, with opposed spins and no net moment, has a gap that is 0.11 eV wider."]}, "run_times": {"this_property": ["r²SCAN single point with electric field gradients (32 atoms, 72 k-points, spin-polarised): 2.9 min on 16 vCPUs (AMD EPYC)."]}}